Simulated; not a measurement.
{"material": "amorphous Al₄₆Hf₃₅Si₁₉ oxide", "family": "amorphous high-κ oxides", "design": {"base": "Al", "second": "Hf", "second_percent": 35, "third": "Si", "third_percent": 19, "fourth": null, "fourth_percent": 0, "nitrogen": 0}, "nominal_atomic_percent": {"Al": 16.61, "Hf": 12.64, "O": 63.9, "Si": 6.86}, "method": "One cell of this glass, which learned potentials quenched from the melt and DFT then relaxed. One cell's values scatter about the glass's. Springs kept the hot anions from pairing. So fast a quench leaves more disorder than a real glass has, and the composition may really crystallise or unmix. VASP then calculated the cells in r²SCAN+rVV10 at one k-point, without spin. A cell counts as relaxed if no force is over 0.15 eV/Å. A learned potential proposes how the ions follow a strain or a field, and directions in which it slides are pinned. That can leave one cell's modulus a fifth too high. The moduli are Voigt's averages, an upper bound. Neighbours are counted within 1.32 times the cation's usual distance to its three nearest anions, and their means are over the cations. The mean bond length averages each kind of bond's median. The formation energy is from the elements' crystals and molecules, whose runs had their own cutoff and k-meshes, with no correction. The electrons' responses are plain r²SCAN's. The spectrum is of independent electrons on a finer mesh, with the empty bands raised by HSE06's shift. Tauc's line is fitted where α is 30,000 to 200,000 per cm, and no gap is given where it ends well below the cells' lowest transitions. The index is at 633 nm, from ε∞ in a finite field, with that spectrum's dispersion.", "check_against_measurements": {"summary": "Against measurements on dense films and bulk glasses of oxides and oxynitrides, this method's mean error, and its root-mean-square error in a change, were: density 1% low and 5% (45 cases); Young's modulus 18% low and 21% (29 cases); index 1% high and 3% (34 cases); dielectric constant κ 3% low and 37% (76 cases); Tauc gap 13% low and 23% (31 cases, and 1 with no value). Over amorphous materials of all sorts, they were 1% high and 2% for 50 bond lengths, and 1% high and 13% for 53 coordination numbers. No formation energy or thermal conductivity was compared.", "properties": {"density": {"bar": "met", "least_change_taken_as_resolved": "12%"}, "Young's modulus": {"bar": "missed, with an error in a change of 21% (23% among films), against a bar of 11% and 64% for predicting no change", "least_change_taken_as_resolved": "26%"}, "refractive index": {"bar": "missed, with an error in a change of 4.1% among films, against a bar of 3.5% and 19% for predicting no change", "least_change_taken_as_resolved": "7%"}, "dielectric constant κ": {"bar": "missed, with an error in a change of 37% (45% among films), against a bar of 15% and 90% for predicting no change", "least_change_taken_as_resolved": "57%"}, "Tauc gap": {"bar": "missed, with an error in a change of 23%, against a bar of 9% and 39% for predicting no change", "least_change_taken_as_resolved": "26%"}, "mean bond length": {"bar": "missed, with an error in a change of 2.7% among films, against a bar of 2% and 22% for predicting no change", "least_change_taken_as_resolved": "4%"}, "mean coordination number": {"bar": "missed, with an error in a change of 13% (15% among films), against a bar of 10% and 69% for predicting no change", "least_change_taken_as_resolved": "17%"}}}, "atoms_in_the_cell": {"Al": 16, "Hf": 13, "O": 64, "Si": 7}, "density_g_per_cm3": 5.707, "youngs_modulus_gpa": 139.222, "mean_coordination": 5.139, "mean_bond_length_angstrom": 1.919, "formation_energy_ev_per_atom": -3.314, "bulk_modulus_gpa": 106.448, "shear_modulus_gpa": 54.298, "failures": [], "structure_from_the_learned_potential": {"cubic_cell_side_angstrom": 10.504, "positions_angstrom": {"Al": [[0.204, 9.522, 3.952], [7.088, 2.991, 7.985], [5.329, 0.384, 0.681], [3.055, 6.248, 6.651], [9.864, 5.612, 1.285], [3.589, 0.824, 8.357], [6.467, 8.316, 9.36], [8.474, 5.841, 9.158], [2.553, 0.1, 0.945], [0.075, 3.48, 4.18], [1.728, 1.363, 4.61], [7.947, 0.018, 9.295], [8.881, 1.838, 6.102], [8.925, 4.749, 6.553], [8.28, 7.76, 1.338], [10.281, 10.247, 0.929]], "Hf": [[5.486, 1.462, 5.241], [2.455, 5.595, 10.35], [4.886, 9.05, 6.177], [3.131, 3.852, 4.668], [7.861, 3.059, 0.266], [0.291, 10.328, 8.04], [8.116, 9.035, 6.151], [0.134, 6.272, 4.016], [8.421, 0.677, 3.062], [4.359, 3.188, 1.326], [1.182, 3.307, 7.666], [0.61, 2.862, 1.31], [3.054, 8.374, 8.821]], "O": [[1.135, 10.348, 5.168], [6.517, 9.966, 10.162], [7.179, 2.124, 6.446], [2.844, 4.431, 6.782], [0.69, 1.65, 8.454], [1.24, 2.401, 3.183], [3.272, 8.021, 6.622], [8.923, 9.604, 4.324], [4.369, 10.293, 4.536], [6.44, 7.535, 6.249], [9.527, 3.201, 7.076], [9.578, 4.842, 4.993], [1.248, 6.384, 6.137], [9.719, 4.079, 0.316], [5.454, 3.326, 8.486], [6.624, 10.091, 5.609], [4.986, 8.459, 8.425], [9.033, 6.711, 0.037], [3.191, 2.526, 8.069], [9.107, 6.736, 2.541], [10.225, 4.432, 2.626], [1.223, 4.555, 9.157], [0.53, 8.233, 8.032], [10.494, 0.156, 2.668], [6.951, 6.649, 8.628], [9.318, 2.059, 4.407], [7.759, 9.086, 8.216], [2.302, 10.141, 8.09], [4.342, 3.836, 3.093], [3.755, 1.299, 1.564], [5.585, 9.855, 2.109], [7.912, 4.206, 9.027], [1.218, 9.142, 0.788], [4.712, 0.404, 7.067], [3.394, 1.861, 4.712], [4.714, 8.098, 4.029], [3.013, 6.778, 2.535], [3.033, 9.362, 2.287], [4.545, 5.24, 0.386], [9.665, 10.269, 9.705], [7.224, 4.971, 6.631], [9.259, 0.218, 6.775], [6.696, 1.468, 3.674], [9.004, 1.802, 1.402], [5.57, 6.177, 2.682], [0.936, 8.047, 3.232], [1.022, 6.425, 1.107], [9.656, 7.6, 5.741], [4.88, 3.335, 5.93], [8.643, 9.456, 1.462], [7.752, 1.744, 9.126], [1.122, 1.087, 0.562], [2.995, 7.64, 0.228], [9.597, 5.97, 7.728], [3.821, 0.009, 10.02], [1.533, 4.899, 4.089], [6.563, 7.348, 0.588], [4.812, 5.566, 7.355], [6.033, 2.07, 0.715], [2.411, 3.726, 0.856], [3.886, 5.867, 4.91], [6.954, 4.684, 1.078], [1.155, 2.798, 5.588], [2.732, 6.445, 8.503]], "Si": [[1.979, 7.875, 1.707], [0.104, 7.099, 6.997], [5.883, 5.895, 1.121], [4.258, 6.609, 3.524], [4.318, 3.751, 7.409], [6.3, 6.173, 7.173], [4.445, 9.48, 3.147]]}}, "structure_relaxed_by_dft": {"cubic_cell_side_angstrom": 10.495, "positions_angstrom": {"Al": [[0.192, 9.506, 3.975], [7.075, 2.98, 7.982], [5.332, 0.383, 0.679], [3.051, 6.239, 6.66], [9.85, 5.617, 1.274], [3.589, 0.826, 8.356], [6.452, 8.314, 9.339], [8.462, 5.838, 9.149], [2.553, 0.097, 0.945], [0.072, 3.481, 4.17], [1.711, 1.36, 4.603], [7.958, 0.009, 9.281], [8.859, 1.832, 6.087], [8.902, 4.741, 6.538], [8.267, 7.768, 1.33], [10.285, 10.242, 0.92]], "Hf": [[5.472, 1.462, 5.235], [2.46, 5.587, 10.353], [4.868, 9.042, 6.174], [3.124, 3.847, 4.676], [7.86, 3.052, 0.258], [0.298, 10.322, 7.996], [8.096, 9.022, 6.136], [0.136, 6.261, 3.987], [8.416, 0.676, 3.04], [4.358, 3.178, 1.328], [1.166, 3.322, 7.66], [0.603, 2.865, 1.299], [3.027, 8.37, 8.823]], "O": [[1.097, 10.353, 5.209], [6.515, 9.961, 10.142], [7.162, 2.124, 6.438], [2.831, 4.424, 6.787], [0.688, 1.648, 8.432], [1.219, 2.394, 3.172], [3.254, 8.013, 6.618], [8.896, 9.605, 4.315], [4.363, 10.286, 4.531], [6.427, 7.524, 6.243], [9.513, 3.195, 7.058], [9.585, 4.848, 4.995], [1.251, 6.353, 6.141], [9.707, 4.086, 0.311], [5.445, 3.318, 8.494], [6.605, 10.084, 5.616], [4.966, 8.454, 8.415], [9.021, 6.717, 0.032], [3.178, 2.527, 8.077], [9.094, 6.745, 2.535], [10.207, 4.434, 2.62], [1.207, 4.552, 9.167], [0.557, 8.22, 8.027], [0.01, 0.135, 2.673], [6.935, 6.639, 8.625], [9.309, 2.061, 4.397], [7.759, 9.066, 8.207], [2.305, 10.14, 8.082], [4.339, 3.831, 3.092], [3.762, 1.289, 1.569], [5.593, 9.837, 2.103], [7.911, 4.199, 9.01], [1.228, 9.129, 0.783], [4.699, 0.419, 7.054], [3.38, 1.854, 4.703], [4.726, 8.088, 4.034], [3.024, 6.768, 2.541], [3.038, 9.347, 2.288], [4.553, 5.234, 0.391], [9.674, 10.255, 9.682], [7.204, 4.962, 6.617], [9.219, 0.219, 6.77], [6.694, 1.457, 3.669], [9.024, 1.796, 1.384], [5.582, 6.162, 2.69], [0.95, 8.047, 3.247], [1.021, 6.418, 1.131], [9.674, 7.621, 5.719], [4.869, 3.331, 5.934], [8.64, 9.464, 1.453], [7.751, 1.737, 9.115], [1.125, 1.087, 0.56], [2.998, 7.622, 0.237], [9.565, 5.98, 7.703], [3.824, 0.005, 10.013], [1.54, 4.893, 4.071], [6.551, 7.35, 0.588], [4.796, 5.56, 7.355], [6.039, 2.068, 0.716], [2.421, 3.718, 0.848], [3.892, 5.855, 4.921], [6.975, 4.693, 1.067], [1.16, 2.808, 5.577], [2.733, 6.432, 8.508]], "Si": [[1.99, 7.87, 1.72], [0.111, 7.093, 6.986], [5.889, 5.89, 1.125], [4.268, 6.593, 3.534], [4.307, 3.744, 7.416], [6.285, 6.166, 7.169], [4.453, 9.468, 3.148]]}}, "run_times": ["melt and quench on the learned potential PET-MAD-S 1.6 (with VASP's single points, to correct its pressure), 6 runs (97 to 102 atoms): 4,460 to 7,865 s each on 4 vCPUs (AMD EPYC).", "r²SCAN+rVV10 relaxation in VASP, 6 runs (97 to 102 atoms): 240 to 685 s each on 16 vCPUs (AMD EPYC, Intel Xeon).", "r²SCAN response to a field in VASP, 4 runs (97 to 102 atoms): 1,081 to 1,826 s each on 16 vCPUs (AMD EPYC).", "r²SCAN+rVV10 force constants in VASP, 4 runs (97 to 102 atoms): 474 to 923 s each on 16 vCPUs (AMD EPYC, Intel Xeon).", "r²SCAN+rVV10 elastic constants in VASP, 6 runs (97 to 102 atoms): 848 to 1,227 s each on 16 vCPUs (AMD EPYC, Intel Xeon).", "HSE06 levels in VASP, 4 runs (97 to 102 atoms): 127 to 282 s each on 16 vCPUs (AMD EPYC, Intel Xeon).", "r²SCAN optical spectrum in VASP, 4 runs (97 to 102 atoms): 406 to 984 s each on 16 vCPUs (AMD EPYC, Intel Xeon)."]}